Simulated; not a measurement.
{"title": "On MgF₂(110), Zn(CH₃)₂ hands one CH₃ to one Mg atom, and leaves with one of the surface's halogen atoms", "sort": "barrier of a ligand exchange", "process": "A model of a step in thermal atomic layer etching. Materials and reagents are varied systematically, so this pair needn't be a known or workable etch.", "equation": "F* + Zn(CH₃)₂ → CH₃* + ZnF(CH₃)", "notation": "A star marks what is bound to the surface. Each gas is the one written molecule, though some would condense or form dimers, as those of Al and Ga do strongly.", "surface": "MgF₂(110). The reacting atom is one of the top Mg atoms, chosen for its low coordination. It starts with 5 F as neighbours, of which no F is terminal. Only paths that hand the ligand to that atom were searched.", "series": [{"series": "On fluorides and fluorinated surfaces, Zn(CH₃)₂ hands one CH₃ to a metal atom, and leaves with one of the surface's halogen atoms", "what_changes": "the surface", "here": "MgF₂(110)"}, {"series": "On the (110) face of a rutile difluoride, Zn(CH₃)₂ hands one CH₃ to a metal atom, and leaves with one of the surface's halogen atoms", "what_changes": "the compound", "here": "MgF₂"}, {"series": "On MgF₂(110), a reagent hands one CH₃ to one Mg atom, and leaves with one of the surface's halogen atoms", "what_changes": "the reagent", "here": "Zn(CH₃)₂"}, {"series": "On MgF₂(110), ZnL₂ hands one L to one Mg atom, and leaves with one of the surface's halogen atoms", "what_changes": "the ligand L", "here": "CH₃"}], "method": {"slab": "The slab was cut from the crystal, at r²SCAN+rVV10's lattice, as a stoichiometric and nonpolar one whose ending the learned potential PET-MAD chose. Both its sides were relaxed in r²SCAN+rVV10 before its lowest atoms were held. For this record DFT relaxed all but the 40 held atoms of the slab's 144 (Mg₄₈F₉₆), in a periodic cell of 13.02 by 13.78 Å at 62° (1.58 nm²) that is 25 Å high.", "dft": "Plane-wave PAW DFT, with a cutoff of 570 eV (around which the plane waves fade out), the Γ point alone, Gaussian smearing of 0.02 eV and a dipole correction. Each gas is one molecule in a box, at the same cutoff. Structures were converged on r²SCAN+rVV10's own forces, to 0.03 eV/Å unless a doubt says otherwise, by our optimiser, in which a learned potential only chooses the next point. Each energy is then a single point with a search for lower electronic states, magnetic ones included. The values in HSE06-D3(BJ), rev-vdW-DF2, RPBE and ωB97M-V are such single points on r²SCAN+rVV10's structures, and not those methods' own minima or saddles. RPBE has no dispersion term, so can put a state that dispersion binds, as it does a large adsorbed molecule, far too high.", "search": "Paths were searched with the potential PET-MAD (PET-MAD-S 1.6, learned from r²SCAN without spin), with D3(BJ) added. From 32 choices of reacting atoms it relaxed 197 poses with the bonds half made, tried to climb from 39 of them to saddles, and drove the bonds from 20 other starts, and found 18 paths, repeats included. The choices were of these sorts: Zn goes to a bridging F that isn't bonded to that Mg atom; Zn goes to a bridging F of the same Mg atom. 3 of the lowest paths were then tried in DFT. The record gives one that runs downhill from the gas if there is one, and otherwise the lowest, preferring those without side reactions. A lower path, or another reaction altogether, may exist. Any barrier between the gas and the path's start wasn't searched for in DFT. Where a path's products lie above its saddle, it was ranked mostly by their energy in the potential. The potential also searched for deeper bound states, from about 30 starts in which the ligand had already passed. In r²SCAN+rVV10, none had a rise to the products over 0.1 eV above the path's largest. DFT relaxed the adsorbed complex from a given start, which one of this case's own DFT runs had met and passed over.", "zero_point_terms": "They are harmonic, from the vibrations of 18 atoms at and around the reacting bonds, with all the others held.", "warnings": "The optimiser's points go through the program's interface for dynamics, which can warn of a trajectory's energy whenever the search jumps to an unrelated structure. A real change of electronic state at a given structure shows against its single point, and is then listed as a doubt."}, "known_errors": ["This sort missed our check against the temperatures at which chlorosilanes begin to exchange Cl for F on fluoride powders, which tests only an order. Over 14 cases, the path's highest point over the free reagent in r²SCAN+rVV10 put 16 of 22 like pairs (73%) in the measured order, where the mark was 75% and chance gives 50%. No other reagent or sort of surface was tested. Si(CH₃)₄, which doesn't react, lay above SiCl₄ on 5 of the 5 fluorides that have both values, where the mark was 5 of 6. No single step's measured barrier was found.", "A search with twice the effort and another seed led DFT to a highest saddle or a product over 0.1 eV lower in 8 of 28 repeated cases (by up to 1.19 eV), and to another sort of outcome in 3. On bare oxides alone, it found a lower one in 4 of 7. A finer k-mesh changed 14 cases' energies by 0.003 eV on average (0.4% of their mean size), and by at most 0.01.", "Molecules and crystals passed our check of the changes between like cases, against measured or tabulated enthalpies, which include the vibrations that these energies lack. r²SCAN+rVV10's mean errors, with their shares of the enthalpies' mean size, were 0.17 eV (5%) for 19 sublimations of halides, 0.10 eV (9%) for 13 gaseous dimers and adducts, 0.31 eV (33%) for 9 gas reactions that each exchange two to four F for Cl (half of it from InF₃ alone) and 0.33 eV (35%) for 4 reactions that form gaseous acetylacetonates. In the first two groups its values mostly lie above the enthalpies. On r²SCAN+rVV10's structures the four shares were 4, 8, 50 and 52% in HSE06-D3(BJ); 11, 10, 39 and 46% in rev-vdW-DF2; 43, 42, 41 and 53% in RPBE; 4, 5, 35 and 24% in ωB97M-V.", "Energies are electronic ones, extrapolated to no smearing, with no zero-point, thermal or entropy terms and no spin–orbit coupling. They hold for this slab and coverage, and the slab's size wasn't varied for this case."], "doubts": ["Some of these results are doubtful; see the notes after them."], "reacting_bonds": {"site_and_mechanism": "Zn goes to a bridging F that isn't bonded to that Mg atom", "bonds_to_form": ["C150–Mg47", "Zn145–F133"], "bonds_to_break": ["Zn145–C150"]}, "outcome": "No saddle was found on this path. The atoms were dragged into the product's bonding, and fell out of it when they were let go. So as far as it was followed, the step needs only the rise to the products apart. The rest of the way to the gas wasn't calculated.", "values": [{"quantity": "rise with no saddle", "definition": "The energy of the products apart less that of the adsorbed complex. r²SCAN+rVV10 found no saddle on the way. The other methods didn't test for one.", "eV": {"r²SCAN+rVV10": 2.77, "HSE06-D3(BJ)": 2.68, "rev-vdW-DF2": 2.42, "RPBE": 1.59, "ωB97M-V": 2.69}, "agreement": "The slab's 4 methods with dispersion span 0.35 eV, or 13% of r²SCAN+rVV10's value.", "zero_point_term_to_add_eV": {"r²SCAN+rVV10": -0.07}}, {"quantity": "largest rise", "definition": "Each method's own largest rise from one state to a later one, between the reactants and the products, among the states that it calculated. In r²SCAN+rVV10 it's from the adsorbed complex to the products apart.", "eV": {"r²SCAN+rVV10": 2.77, "HSE06-D3(BJ)": 2.68, "rev-vdW-DF2": 2.42, "RPBE": 1.88, "ωB97M-V": 2.69}, "agreement": "The slab's 4 methods with dispersion span 0.35 eV, or 13% of r²SCAN+rVV10's value.", "zero_point_term_to_add_eV": {"r²SCAN+rVV10": -0.07}}, {"quantity": "adsorption energy", "definition": "The energy of the adsorbed complex less that of the reactants apart. It's negative where the gas binds, before it reacts. Only places near the reacting sites were searched.", "eV": {"r²SCAN+rVV10": -0.89, "HSE06-D3(BJ)": -0.86, "rev-vdW-DF2": -0.59, "RPBE": 0.29, "ωB97M-V": -0.82}, "agreement": "The slab's 4 methods with dispersion agree on the sign, and span 0.30 eV, or 34% of r²SCAN+rVV10's value. RPBE, without dispersion, has the opposite sign to r²SCAN+rVV10.", "zero_point_term_to_add_eV": {"r²SCAN+rVV10": 0.05}}, {"quantity": "reaction energy", "definition": "The energy of the products apart less that of the reactants apart. It's negative where the step releases energy. The surface after was relaxed from this path's end, and may not be in its lowest form.", "eV": {"r²SCAN+rVV10": 1.88, "HSE06-D3(BJ)": 1.82, "rev-vdW-DF2": 1.83, "RPBE": 1.88, "ωB97M-V": 1.87}, "agreement": "The slab's 4 methods with dispersion agree on the sign, and span 0.06 eV, or 3% of r²SCAN+rVV10's value. RPBE, without dispersion, has the same sign as r²SCAN+rVV10.", "zero_point_term_to_add_eV": {"r²SCAN+rVV10": -0.01}}], "notes": ["Once the gas had left, the ligand moved to another atom, from Mg47 to Mg34 and Mg36.", "DFT also converged a saddle of a proposed path, at +0.22 eV from the reactants apart, which isn't on the path that is given."], "states": {"about": "All of these are r²SCAN+rVV10's, unless a key names another method. An atom's number is its place in the cell, and a bonded neighbour is any atom within about 1.3 times the sum of the covalent radii, which at a saddle can be a mere contact. Energies count from the surface before the step, with any arriving gas far away. Stiff vibrations are the harmonic ones above 1300 cm⁻¹, of the atoms around the reacting bonds alone. A slab's gap and edges are those of the whole thin slab at its k-points, surface states and underside included, so they aren't the material's own. Where a molecule has no bound empty level, its LUMO is a state of its box. The dipole is the whole cell's, and is positive where its positive end is on top.", "in_order": [{"state": "the surface before the step", "is": "a minimum", "bonded_neighbours_Å": {"Mg47": "F111 1.91, F96 1.96, F128 1.96, F121 1.96, F118 1.96", "F133": "Mg34 1.90, Mg36 1.90"}, "bader_charges_e": {"Mg47": 1.8, "F133": -0.89}, "gap_eV": {"r²SCAN+rVV10": 6.8, "HSE06-D3(BJ)": 8.13}, "band_edges_from_the_vacuum_eV": {"r²SCAN+rVV10": {"highest_filled": -9.2, "lowest_empty": -2.39}, "HSE06-D3(BJ)": {"highest_filled": -10.34, "lowest_empty": -2.21}}, "dipole_e_Å": 0.0}, {"state": "the arriving gas", "is": "a molecule of ZnC₂H₆", "lengths_Å": {"Zn145–C150": 1.91}, "bonded_neighbours_Å": {"Zn145": "C150 1.91, C146 1.91", "C150": "H152 1.09, H151 1.09, H153 1.09, Zn145 1.91"}, "bader_charges_e": {"Zn145": 0.8, "C150": -0.37}, "homo_lumo_gap_eV": {"r²SCAN+rVV10": 5.91, "HSE06-D3(BJ)": 6.18}}, {"state": "the adsorbed complex", "is": "a minimum off the path, the lowest that was found with the gas whole, which may lie at another site", "energy_eV": -0.89, "lengths_Å": {"Zn145–C150": 1.92, "Zn145–Mg47": 3.02, "Zn145–Mg46": 3.02}, "bonded_neighbours_Å": {"Mg46": "F107 1.95, F126 1.97, F103 1.97, F118 1.98, F128 1.98, C150 2.70", "Mg47": "F111 1.95, F121 1.97, F96 1.97, F118 1.98, F128 1.98, C146 2.70", "Zn145": "C146 1.92, C150 1.92", "C150": "H151 1.09, H152 1.09, H153 1.10, Zn145 1.92, Mg46 2.70"}, "bader_charges_e": {"Mg46": 1.79, "Mg47": 1.79, "Zn145": 0.85, "C150": -0.48, "sum over the atoms from the gas": 0.04}, "gap_eV": {"r²SCAN+rVV10": 5.4, "HSE06-D3(BJ)": 6.09}, "dipole_e_Å": 0.44, "other_bonds_since_the_reactants": "Mg46–C150 and Mg47–C146 formed"}, {"state": "the path's start", "is": "a minimum", "energy_eV": -0.75, "lengths_Å": {"C150–Mg47": 2.7, "Zn145–F133": 2.32, "Zn145–C150": 1.95}, "bonded_neighbours_Å": {"Mg47": "F128 1.97, F96 1.98, F111 1.98, F121 1.98, F118 1.99, C150 2.70", "F133": "Mg36 1.93, Mg34 1.93, Zn145 2.32", "Zn145": "C146 1.92, C150 1.95, F133 2.32", "C150": "H153 1.09, H151 1.10, H152 1.10, Zn145 1.95, Mg47 2.70"}, "bader_charges_e": {"Mg47": 1.79, "F133": -0.89, "Zn145": 0.9, "C150": -0.37, "sum over the atoms from the gas": 0.02}, "gap_eV": {"r²SCAN+rVV10": 4.12, "HSE06-D3(BJ)": 4.83}, "dipole_e_Å": 0.04}, {"state": "the path's end", "is": "no minimum, but the point to which the atoms were dragged", "energy_eV": 0.03, "lengths_Å": {"C150–Mg47": 2.24, "Zn145–F133": 1.97, "Zn145–C150": 2.51}}, {"state": "the surface after the step", "is": "a minimum", "lengths_Å": {"C150–Mg47": 3.8}, "stiff_vibrations_per_cm": [1457, 1469, 2972, 3024, 3043], "bonded_neighbours_Å": {"Mg47": "F111 1.91, F96 1.96, F128 1.96, F121 1.96, F118 1.96", "C150": "H152 1.10, H151 1.10, H153 1.10, Mg36 2.24, Mg34 2.26"}, "bader_charges_e": {"Mg47": 1.8, "C150": -0.71}, "gap_eV": {"r²SCAN+rVV10": 4.03, "HSE06-D3(BJ)": 4.86}, "band_edges_from_the_vacuum_eV": {"r²SCAN+rVV10": {"highest_filled": -6.37, "lowest_empty": -2.35}, "HSE06-D3(BJ)": {"highest_filled": -7.01, "lowest_empty": -2.15}}, "dipole_e_Å": 0.04, "other_bonds_since_the_reactants": "Mg34–C150 and Mg36–C150 formed"}, {"state": "the leaving gas", "is": "a molecule of ZnCH₃F", "lengths_Å": {"Zn145–F133": 1.73}, "stiff_vibrations_per_cm": [1452, 1453, 3039, 3124, 3126], "bonded_neighbours_Å": {"F133": "Zn145 1.73", "Zn145": "F133 1.73, C146 1.89"}, "bader_charges_e": {"F133": -0.72, "Zn145": 1.01}, "homo_lumo_gap_eV": {"r²SCAN+rVV10": 6.9, "HSE06-D3(BJ)": 7.4}}]}, "structures": {"about": "Positions in Å of the reacting groups and the atoms that hold them, with the vacuum along +z. The minima and saddles are r²SCAN+rVV10's. The slab is periodic in its plane, so two bonded atoms may be printed a cell apart.", "the path's start": "Mg34 6.52 1.50 13.88; Mg36 6.52 4.57 13.85; Mg47 3.26 3.04 13.83; F96 2.03 4.58 13.87; F111 3.24 3.03 11.86; F118 4.51 1.49 13.79; F121 4.51 4.58 13.80; F128 2.03 1.49 13.90; F133 6.47 3.05 15.04; Zn145 5.52 3.57 17.09; C146 7.17 4.01 17.96; H147 7.84 3.15 17.95; H148 7.64 4.83 17.41; H149 7.05 4.33 19.00; C150 3.71 3.14 16.50; H151 3.24 3.97 15.95; H152 3.77 2.23 15.89; H153 3.01 2.91 17.30", "the surface after the step": "Mg34 6.52 1.55 13.98; Mg36 6.52 4.52 13.97; Mg47 3.25 3.04 13.71; F96 2.03 4.56 13.91; F111 3.25 3.03 11.80; F118 4.48 1.52 13.92; F121 4.48 4.56 13.89; F128 2.03 1.52 13.90; C150 6.51 3.05 15.67; H151 5.77 3.72 16.12; H152 6.31 2.10 16.16; H153 7.46 3.38 16.12"}, "notes_on_the_results": {"doubts": ["Another proposed path, which might be lower, came to nothing in DFT. The path has a hump, at which no saddle was found.", "The path was followed only to where the leaving halogen is still bonded to the surface, so a saddle may follow, and the rise may be larger."]}, "run_times": ["search for a molecule's low forms with the learned potential OrbMol-v2, 2 runs (6 to 9 atoms): 13 to 14 s each on 8 vCPUs (AMD EPYC, Intel Xeon).", "search for the step's paths with the learned potential PET-MAD and D3(BJ) (153 atoms): 7,642 s on 16 vCPUs (AMD EPYC).", "r²SCAN+rVV10 relaxation, with the learned potential PET-MAD choosing the steps, 14 runs (144 to 153 atoms): 34 to 414 s each on 16 vCPUs (AMD EPYC, Intel Xeon, Intel Xeon 6975P-C, Intel Xeon Platinum 8488C).", "r²SCAN+rVV10 single point, with a search for lower electronic states, 16 runs (144 to 153 atoms): 54 to 253 s each on 16 vCPUs (AMD EPYC, AMD EPYC 9755, Intel Xeon, Intel Xeon 6975P-C, Intel Xeon Platinum 8488C).", "r²SCAN+rVV10 relaxation of a molecule in the DFT code, with the learned potential PET-MAD choosing the steps, 3 runs (6 to 9 atoms): 24 to 36 s each on 8 vCPUs (AMD EPYC, AMD EPYC 9755).", "r²SCAN+rVV10 single point of a molecule in the DFT code, with a search for lower electronic states, 5 runs (6 to 9 atoms): 26 to 45 s each on 8 vCPUs (AMD EPYC, AMD EPYC 9755).", "r²SCAN+rVV10 search for saddles and their ends in the DFT code, with the learned potential PET-MAD choosing the steps (153 atoms): 9,968 s on 16 vCPUs (Intel Xeon).", "rev-vdW-DF2 single point of a molecule in the DFT code, with a search for lower electronic states, 4 runs (6 to 9 atoms): 17 to 29 s each on 8 vCPUs (AMD EPYC, Intel Xeon).", "RPBE single point of a molecule in the DFT code, with a search for lower electronic states, 4 runs (6 to 9 atoms): 10 to 16 s each on 8 vCPUs (AMD EPYC, Intel Xeon).", "HSE06-D3(BJ) single point of a molecule in the DFT code, with a search for lower electronic states, 4 runs (6 to 9 atoms): 28 to 40 s each on 8 vCPUs (AMD EPYC, Intel Xeon).", "ωB97M-V single point of a molecule in the DFT code, with a search for lower electronic states, 2 runs (6 to 9 atoms): 78 to 161 s each on 8 vCPUs (Intel Xeon).", "rev-vdW-DF2 single point, with a search for lower electronic states, 4 runs (144 to 153 atoms): 40 to 110 s each on 16 vCPUs (AMD EPYC, Intel Xeon, Intel Xeon 6975P-C).", "RPBE single point, with a search for lower electronic states, 4 runs (144 to 153 atoms): 31 to 82 s each on 16 vCPUs (AMD EPYC, AMD EPYC 9755, Intel Xeon).", "HSE06-D3(BJ) single point, with a search for lower electronic states (144 atoms): 401 s on 16 vCPUs (Intel Xeon).", "ωB97M-V single point, with a search for lower electronic states (144 atoms): 1,090 s on 16 vCPUs (Intel Xeon).", "rev-vdW-DF2 single points on 2 structures in the DFT code, with a search for lower electronic states (153 atoms): 247 s on 16 vCPUs (AMD EPYC).", "RPBE single points on 2 structures in the DFT code, with a search for lower electronic states (153 atoms): 172 s on 16 vCPUs (AMD EPYC 9755).", "HSE06-D3(BJ) single points on 2 structures in the DFT code, with a search for lower electronic states (153 atoms): 40 s on one H100.", "ωB97M-V single points on 2 structures in the DFT code, with a search for lower electronic states (153 atoms): 71 s on one H100.", "r²SCAN+rVV10 force constants by finite differences in the DFT code, 4 runs (144 to 153 atoms): 739 to 2,395 s each on 16 vCPUs (AMD EPYC, AMD EPYC 9755, Intel Xeon 6975P-C).", "r²SCAN+rVV10 force constants by finite differences in the DFT code, 2 runs (6 to 9 atoms): 171 to 254 s each on 8 vCPUs (Intel Xeon).", "search for bound states with the learned potential PET-MAD and D3(BJ), 2 runs (153 atoms): 294 to 339 s each on 16 vCPUs (Intel Xeon).", "HSE06-D3(BJ) single point, with a search for lower electronic states, 2 runs (144 to 153 atoms): 17 to 25 s each on one H100.", "ωB97M-V single point, with a search for lower electronic states (153 atoms): 42 s on one H100.", "ωB97M-V single point, with a search for lower electronic states, 2 runs (144 to 147 atoms): 32 to 35 s each on one H200.", "search for low forms with the learned potential PET-MAD and D3(BJ) (147 atoms): 1,009 s on 16 vCPUs (AMD EPYC).", "HSE06-D3(BJ) single point, with a search for lower electronic states (147 atoms): 17 s on one H200.", "r²SCAN+rVV10 relaxation of a molecule in the DFT code, with the learned potential OrbMol-v2 choosing the steps, 2 runs (6 to 9 atoms): 19 to 20 s each on 16 vCPUs (AMD EPYC).", "a run of the DFT code that needed more memory, 2 runs (6 to 9 atoms): 49 to 50 s each on 8 vCPUs (AMD EPYC).", "ωB97M-V single point of a molecule in the DFT code, with a search for lower electronic states, 2 runs (6 to 9 atoms): 17 to 18 s each on one H200."]}